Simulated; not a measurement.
{"film": "amorphous SiO₂", "guest": "Ga", "method": "Plane-wave PAW DFT in our DFT code, at Γ, in fixed periodic cells with one added atom of the guest. Many starts were proposed by a learned potential, and r²SCAN found every structure here, with a cutoff of 330 eV, coarse grids and a held total spin. Energies are single points at those structures, with a free spin and the program's search for lower electronic states, in r²SCAN, r²SCAN+rVV10 and PBEsol at 570 eV, and in HSE06 and DD-PBE0 at 510 eV. (The cutoffs are smooth, and the program's warnings quote their upper ends, 10% higher.) Another method may prefer another site, spin or path than r²SCAN's. DD-PBE0 is PBE0 with 1/ε∞ of exact exchange, here 0.47. A full shell with a wide gap was tested for a magnetic state only in r²SCAN. There is no spin–orbit coupling, and no thermal or zero-point term. A cell's highest filled and lowest empty Kohn–Sham levels are given where they lie at the guest, shifted for its images, which can put them outside the gap.", "cells": "The film is modelled by 6 periodic cells, with no surface, which were chosen from 12 for a low energy, a wide gap and few dangling bonds. First the learned potential PET-MAD-S 1.6 quenched them from the melt at a median rate of about 80 K/ps, with springs to keep hot anions from pairing. r²SCAN, in an earlier build of our DFT code, then aged each by keeping whichever of over 100 local disturbances lowered it, and r²SCAN+rVV10 relaxed it to zero stress. This record uses 4 of them.", "check_against_measurements": "We found no measured energy of solution or charge level to check these against. Ten ions' bonds in silica, two silicate glasses and As₂Se₃ were a mean of 3.7% from those in X-ray absorption, and mostly too long, which missed our mark of 3%. The measured ions have compensating charges nearby, which these lack, and six are in a glass of another composition.", "known_errors": "Cells scatter by a median 0.14 eV, and in 10 trials another seed's first search moved the stablest energy by a mean of 0.15 eV (each about 6% of a typical one), and at worst by 0.65 eV. In cells four times as large, 9 energies at charge +1 moved by a mean of 0.02 eV (about 1%), 16 at +2 by 0.10 eV (2%), and 10 at higher charges by 0.25 eV (5%), and at worst by 0.53 eV. About a tenth of charged sites have a potential that is centred away from the guest, and can be further off. VASP's r²SCAN, at the same structures, differed from 21 energies of solution by a mean of 0.04 eV (1.5%). A search twice as hard found a site over 0.1 eV lower for 16 of 81 charges, and ended that much higher for 3. Real films have rarer and deeper sites, and other defects, than a few small cells do, and their density may differ.", "film_alone": {"atoms_in_a_cell": {"O": 72, "Si": 36}, "density_g_per_cm3": 2.24, "r²SCAN_permittivity_at_Γ_as_a_median_of_three_cells": {"static": 3.82, "optical": 2.14}, "gap_at_Γ_eV": {"r²SCAN": 6.39, "r²SCAN+rVV10": 6.27, "PBEsol": 5.66, "HSE06": 7.5, "DD-PBE0": 10.58}}, "definitions": "An energy of solution is that of moving one atom from its own crystal (orthorhombic (α) Ga, relaxed in each semilocal method on a dense mesh), or from the vacuum, to the lowest site found in a cell. Any electrons go to or from the middle of that method's gap. A real contact sets another Fermi level, and each eV higher adds the charge × 1 eV, so a negative energy needn't mean that the metal dissolves. A charge is the whole cell's, and needn't be the guest's oxidation state. Its images are corrected by Kumagai and Oba's scheme. Charges from 0 to +3 were tried. A learned potential relaxed over 100 starts in a cell, in its voids and its bonds, and at each charge r²SCAN relaxed the lowest few and some others. In cell 4 r²SCAN also started from low sites found there for Mg. The guest replaces no atom, so a slow reaction with the film could end lower. A charge has values only if r²SCAN leaves no loose electron, hole or spin in the film in at least half of the cells, though the film's own bonds may take up or give a pair of electrons. A level under 0 or over the gap lies in a band. Two of the film's atoms count as bonded up to 0.33 Å over their covalent radii's sum, unless both are Si, Ge, B or P and they share two or more N, O or C neighbours. A bond is listed as broken or made only if their distance also changes by over 0.5 Å, and a metal's contacts with metals, Si or Ge aren't listed.", "stablest_charge_at_mid-gap": {"r²SCAN": "+1", "r²SCAN+rVV10": "+1", "PBEsol": "+1", "HSE06": "+1", "DD-PBE0": "+1"}, "its_mean_energy_of_solution_eV": {"from_its_crystal": {"r²SCAN": 1.03, "r²SCAN+rVV10": 0.89, "PBEsol": 0.98}, "from_the_free_atom": {"r²SCAN": -1.81, "r²SCAN+rVV10": -2.15, "PBEsol": -2.09, "HSE06": -1.94, "DD-PBE0": -2.24}}, "references'_moments_μB": {"the_free_atom": 1.0}, "mean_charge_levels_over_the_valence_edge_eV": {"r²SCAN": {"+3/+1": 0.44, "+1/0": 4.67}, "r²SCAN+rVV10": {"+3/+1": 0.45, "+1/0": 4.65}, "PBEsol": {"+3/+1": 0.16, "+1/0": 4.51}, "HSE06": {"+3/+1": 1.25, "+1/0": 5.65}, "DD-PBE0": {"+3/+1": 3.19, "+1/0": 7.5}}, "methods_agree_on": {"the_stablest_charge": true, "the_sign_from_its_crystal": true, "the_sign_from_the_free_atom": true}, "by_charge": {"0": {"mean_from_its_crystal_eV": {"r²SCAN": 2.5, "r²SCAN+rVV10": 2.4, "PBEsol": 2.66}, "mean_from_the_free_atom_eV": {"r²SCAN": -0.34, "r²SCAN+rVV10": -0.63, "PBEsol": -0.4, "HSE06": -0.04, "DD-PBE0": -0.03}, "r²SCAN_lowest_sites": {"cell 1": {"from_its_crystal_eV": 2.6, "film's_bonds_changed": "none", "neighbours_Å": "none (the nearest is O at 2.80)", "guest's_Bader_charge_e": 0.12, "cell's_moment_μB": 1.0, "guest's_Hirshfeld_moment_μB": 0.71, "highest_filled_level": {"over_the_film's_valence_edge_eV": 5.51, "share_on_the_guest": 0.71}, "lowest_empty_level": {"over_the_film's_valence_edge_eV": 6.26, "share_on_the_guest": 0.64}, "atoms_within_3.6_Å_of_the_guest_xyz": "O 2.34 1.52 -0.23; O -2.63 -1.06 -1.01; O 2.13 1.03 2.24; O 1.69 0.95 -2.82; O -3.31 1.25 0.08; O -2.54 0.52 2.46"}, "cell 2": {"from_its_crystal_eV": 2.46, "film's_bonds_changed": {"broken": {"Si–O": 2}, "made": {"Si–O": 1}}, "neighbours_Å": "O 1.87, O 2.39, Si 2.40", "guest's_Bader_charge_e": 0.77, "cell's_moment_μB": 1.0, "guest's_Hirshfeld_moment_μB": 0.51, "highest_filled_level": {"over_the_film's_valence_edge_eV": 3.31, "share_on_the_guest": 0.48}, "lowest_empty_level": {"over_the_film's_valence_edge_eV": 4.97, "share_on_the_guest": 0.47}, "atoms_within_3.6_Å_of_the_guest_xyz": "O 1.77 0.50 -0.32; O -0.93 1.48 -1.62; Si -0.38 1.18 2.05; O 1.16 1.23 2.54; Si 2.46 0.40 -1.76; Si -0.05 1.12 -2.96; O 0.21 -1.86 2.62; O -0.34 -0.42 -3.19; O -2.30 -1.56 1.91; O -1.17 0.33 3.18; O 1.53 1.32 -2.78; O -0.11 -2.73 -2.12; O -1.02 2.67 1.98; O 0.51 -3.44 0.47; O 2.51 -1.16 -2.23; Si -1.23 -1.27 3.09"}, "cell 3": {"from_its_crystal_eV": 2.48, "film's_bonds_changed": "none", "neighbours_Å": "none (the nearest is O at 3.02)", "guest's_Bader_charge_e": 0.13, "cell's_moment_μB": 1.0, "guest's_Hirshfeld_moment_μB": 0.7, "highest_filled_level": {"over_the_film's_valence_edge_eV": 5.22, "share_on_the_guest": 0.71}, "lowest_empty_level": {"over_the_film's_valence_edge_eV": 6.32, "share_on_the_guest": 0.62}, "atoms_within_3.6_Å_of_the_guest_xyz": "O -1.14 0.29 -2.78; O 2.58 1.30 -1.01; O -3.18 0.18 0.83; O -1.77 -0.87 2.73; O 0.71 2.09 -2.71; O 1.31 -1.20 3.09"}, "cell 4": {"from_its_crystal_eV": 2.45, "film's_bonds_changed": {"broken": {"Si–O": 1}}, "neighbours_Å": "O 1.84, Si 2.42", "guest's_Bader_charge_e": 0.8, "cell's_moment_μB": 1.0, "guest's_Hirshfeld_moment_μB": 0.51, "highest_filled_level": {"over_the_film's_valence_edge_eV": 3.44, "share_on_the_guest": 0.48}, "lowest_empty_level": {"over_the_film's_valence_edge_eV": 5.16, "share_on_the_guest": 0.47}, "atoms_within_3.6_Å_of_the_guest_xyz": "O -0.31 -1.67 -0.72; Si 0.56 1.47 -1.83; O 1.49 -1.27 1.68; O -2.40 0.42 -1.48; O -2.71 -0.11 1.14; O -1.06 -1.88 2.25; Si 0.23 -2.35 -2.04; O 0.23 2.92 -1.21; Si 0.37 -1.49 2.84; O -0.49 1.11 -3.06; Si -3.45 0.28 -0.26; O 2.73 0.93 2.02; O 2.09 1.62 -2.36; Si -2.60 -1.54 1.93; Si 3.00 -0.65 1.87"}}}, "+1": {"mean_from_its_crystal_eV": {"r²SCAN": 1.03, "r²SCAN+rVV10": 0.89, "PBEsol": 0.98}, "mean_from_the_free_atom_eV": {"r²SCAN": -1.81, "r²SCAN+rVV10": -2.15, "PBEsol": -2.09, "HSE06": -1.94, "DD-PBE0": -2.24}, "r²SCAN_lowest_sites": {"cell 1": {"from_its_crystal_eV": 1.02, "charge_correction_in_that_eV": 0.43, "film's_bonds_changed": "none", "neighbours_Å": "O 2.40", "guest's_Bader_charge_e": 0.87, "cell's_moment_μB": 0, "lowest_empty_level": {"over_the_film's_valence_edge_eV": 4.64, "share_on_the_guest": 0.62}, "atoms_within_3.6_Å_of_the_guest_xyz": "O 1.51 0.46 1.81; O -0.66 2.38 0.70; O 1.29 2.45 -0.96; O -1.70 1.36 -2.22; O -2.98 -0.56 -0.80; O 0.57 0.52 -3.09; O -0.55 -0.50 3.26; O 0.42 -3.33 0.10; O 2.80 0.46 -1.88; Si 1.03 -0.17 3.26; Si 0.46 3.41 0.04; O -1.70 -2.69 -1.36; Si -3.05 0.95 -1.40"}, "cell 2": {"from_its_crystal_eV": 1.09, "charge_correction_in_that_eV": 0.43, "film's_bonds_changed": "none", "neighbours_Å": "O 2.36", "guest's_Bader_charge_e": 0.86, "cell's_moment_μB": 0, "lowest_empty_level": {"over_the_film's_valence_edge_eV": 4.69, "share_on_the_guest": 0.64}, "atoms_within_3.6_Å_of_the_guest_xyz": "O -1.75 1.05 1.18; O -0.75 1.10 -2.10; O 0.31 2.48 1.29; O -2.56 -0.57 -1.31; O 0.93 2.90 -1.11; O 2.05 -1.76 -1.81; Si -1.07 2.28 2.07; Si -2.14 0.34 -2.58; Si -0.12 2.62 -2.30"}, "cell 3": {"from_its_crystal_eV": 0.99, "charge_correction_in_that_eV": 0.42, "film's_bonds_changed": "none", "neighbours_Å": "O 2.42", "guest's_Bader_charge_e": 0.87, "cell's_moment_μB": 0, "lowest_empty_level": {"over_the_film's_valence_edge_eV": 4.67, "share_on_the_guest": 0.63}, "atoms_within_3.6_Å_of_the_guest_xyz": "O -0.07 -1.61 -1.80; O 1.83 -1.58 0.56; O -2.33 -1.59 -0.54; O -1.49 -0.82 2.67; O -0.36 -2.80 1.54; Si -1.59 -2.26 -1.80; O -1.66 1.27 -2.61; Si 1.24 -2.64 1.72; O 3.37 0.61 0.35; O 2.05 -0.33 -2.75; Si 0.78 -1.26 -3.18; Si 3.39 -0.98 0.59"}, "cell 4": {"from_its_crystal_eV": 1.01, "charge_correction_in_that_eV": 0.42, "film's_bonds_changed": "none", "neighbours_Å": "none (the nearest is O at 2.60)", "guest's_Bader_charge_e": 0.88, "cell's_moment_μB": 0, "lowest_empty_level": {"over_the_film's_valence_edge_eV": 4.72, "share_on_the_guest": 0.62}, "atoms_within_3.6_Å_of_the_guest_xyz": "O -1.04 -0.71 2.27; O 2.59 0.33 0.42; O -2.52 -0.75 -0.86; O 0.92 1.76 -2.03; O 1.68 -1.85 1.47; O -1.72 1.36 -2.07; O 0.66 2.84 1.26; O 0.06 -3.20 -0.19; O -1.86 2.18 1.72; Si 2.91 -0.78 1.61; Si -0.53 2.44 -2.35; Si 0.76 -3.22 1.29; O 0.09 1.39 3.29; Si -0.47 2.63 2.39; Si -2.87 0.19 -2.14"}}}, "+2": {"mean_from_its_crystal_eV": {"r²SCAN": 4.02, "r²SCAN+rVV10": 3.81, "PBEsol": 3.97}, "mean_from_the_free_atom_eV": {"r²SCAN": 1.18, "r²SCAN+rVV10": 0.78, "PBEsol": 0.91, "HSE06": 0.9, "DD-PBE0": 0.21}, "r²SCAN_lowest_sites": {"cell 1": {"from_its_crystal_eV": 3.84, "charge_correction_in_that_eV": 1.42, "film's_bonds_changed": {"broken": {"Si–O": 2}, "made": {"Si–O": 2}}, "neighbours_Å": "O 1.76, O 2.18, O 2.27", "guest's_Bader_charge_e": 1.42, "cell's_moment_μB": 1.0, "guest's_Hirshfeld_moment_μB": 0.67, "highest_filled_level": {"over_the_film's_valence_edge_eV": -0.53, "share_on_the_guest": 0.58}, "lowest_empty_level": {"over_the_film's_valence_edge_eV": 1.34, "share_on_the_guest": 0.61}, "atoms_within_3.6_Å_of_the_guest_xyz": "O 0.20 1.72 -0.32; O -0.62 0.14 2.09; O 2.01 -0.92 -0.53; O -2.98 -0.10 0.84; Si -2.29 0.04 2.30; Si 0.10 3.28 0.11; Si 2.85 -0.03 -1.67; Si 0.56 0.33 3.33; O 1.83 0.22 -2.88; O 1.72 -0.74 2.97; Si 2.47 -2.52 -0.21"}, "cell 2": {"from_its_crystal_eV": 3.87, "charge_correction_in_that_eV": 1.51, "film's_bonds_changed": {"broken": {"Si–O": 1}, "made": {"Si–O": 1}}, "neighbours_Å": "O 1.80, O 2.13, O 2.22", "guest's_Bader_charge_e": 1.42, "cell's_moment_μB": 1.0, "guest's_Hirshfeld_moment_μB": 0.53, "highest_filled_level": {"over_the_film's_valence_edge_eV": 0.3, "share_on_the_guest": 0.49}, "lowest_empty_level": {"over_the_film's_valence_edge_eV": 1.85, "share_on_the_guest": 0.5}, "atoms_within_3.6_Å_of_the_guest_xyz": "O -1.60 -0.65 0.52; O 0.28 0.59 -2.03; O -0.08 1.74 1.38; O 0.19 -2.36 -1.15; O 2.49 -0.29 -0.93; Si 1.97 0.78 -2.00; Si -1.84 -1.23 1.99; O 1.20 -0.15 2.76; Si 1.14 1.44 2.48; O -1.65 -1.11 -2.46; Si -0.68 -0.09 -3.27; Si -1.25 -2.57 -1.90; O 2.47 1.87 1.74; O -0.88 -2.39 2.48; Si -1.15 3.04 1.51; O 2.33 2.25 -1.52"}, "cell 3": {"from_its_crystal_eV": 4.3, "charge_correction_in_that_eV": 1.68, "film's_bonds_changed": "none", "neighbours_Å": "O 2.02, O 2.03, O 2.11", "guest's_Bader_charge_e": 1.44, "cell's_moment_μB": 1.0, "guest's_Hirshfeld_moment_μB": 0.61, "highest_filled_level": {"over_the_film's_valence_edge_eV": -1.15, "share_on_the_guest": 0.54}, "lowest_empty_level": {"over_the_film's_valence_edge_eV": 0.5, "share_on_the_guest": 0.57}, "atoms_within_3.6_Å_of_the_guest_xyz": "O -0.51 0.68 -1.83; O -1.69 -0.94 0.63; O 0.72 1.89 0.61; O 1.97 0.20 1.99; Si 0.81 1.47 -2.59; Si 2.10 1.74 1.60; Si -2.09 -0.88 2.32; O -2.59 -0.76 -1.82; Si -2.89 -1.54 -0.49; O -0.87 -0.30 3.19; O 2.05 0.46 -2.59; Si 0.51 3.31 -0.31; Si -1.88 0.24 -2.82; O 1.09 2.79 -1.73"}, "cell 4": {"from_its_crystal_eV": 4.08, "charge_correction_in_that_eV": 1.63, "film's_bonds_changed": "none", "neighbours_Å": "O 1.99, O 2.01, O 2.07", "guest's_Bader_charge_e": 1.45, "cell's_moment_μB": 1.0, "guest's_Hirshfeld_moment_μB": 0.61, "highest_filled_level": {"over_the_film's_valence_edge_eV": -0.93, "share_on_the_guest": 0.56}, "lowest_empty_level": {"over_the_film's_valence_edge_eV": 0.81, "share_on_the_guest": 0.57}, "atoms_within_3.6_Å_of_the_guest_xyz": "O 0.07 -1.01 1.72; O -1.28 -1.00 -1.19; O -0.58 1.68 1.06; O -0.46 1.02 -2.46; O -2.74 1.02 0.03; Si 0.76 2.30 1.86; Si -1.63 -0.11 -2.62; O 1.32 1.04 2.73; Si -2.20 2.19 1.01; O -1.58 -2.77 0.74; Si 0.67 -0.35 3.19; O 1.86 2.60 0.75; Si -0.56 -2.59 1.94; Si -1.99 -2.51 -0.79"}}}, "+3": {"mean_from_its_crystal_eV": {"r²SCAN": 6.54, "r²SCAN+rVV10": 6.26, "PBEsol": 6.32}, "mean_from_the_free_atom_eV": {"r²SCAN": 3.7, "r²SCAN+rVV10": 3.23, "PBEsol": 3.25, "HSE06": 3.06, "DD-PBE0": 1.97}, "r²SCAN_lowest_sites": {"cell 1": {"from_its_crystal_eV": 6.88, "charge_correction_in_that_eV": 3.47, "film's_bonds_changed": {"broken": {"Si–O": 1}, "made": {"Si–O": 1}}, "neighbours_Å": "O 1.75, O 1.90, O 1.97, O 2.06", "guest's_Bader_charge_e": 2.04, "cell's_moment_μB": 0, "lowest_empty_level": {"over_the_film's_valence_edge_eV": 0.88, "share_on_the_guest": 0.48}, "atoms_within_3.6_Å_of_the_guest_xyz": "O -0.85 -1.42 -0.55; O 1.89 -0.17 0.19; O -0.28 1.39 -1.37; O 0.32 -0.39 2.00; Si 1.98 -0.64 1.82; O 1.76 0.08 -2.27; Si 0.47 0.82 -2.91; Si 2.90 0.31 -1.13; O 0.02 3.11 0.40; Si -0.75 3.01 -1.00; Si -0.99 -2.92 -1.09; O -2.16 -0.36 2.45; Si -0.83 -0.41 3.33; O -0.70 -0.13 -3.43"}, "cell 2": {"from_its_crystal_eV": 5.99, "charge_correction_in_that_eV": 3.43, "film's_bonds_changed": {"broken": {"Si–O": 1}, "made": {"Si–O": 1}}, "neighbours_Å": "O 1.75, O 1.95, O 1.98, O 2.04", "guest's_Bader_charge_e": 2.03, "cell's_moment_μB": 0, "lowest_empty_level": {"over_the_film's_valence_edge_eV": 1.71, "share_on_the_guest": 0.39}, "atoms_within_3.6_Å_of_the_guest_xyz": "O -1.37 -0.89 0.62; O 0.12 0.56 -1.86; O 0.01 1.51 1.28; O 1.95 -0.30 -0.52; O 0.04 -2.46 -1.10; Si 1.83 0.74 -1.85; O 1.13 -0.36 2.69; Si 1.15 1.24 2.53; Si -1.80 -1.45 2.07; O -1.77 -1.19 -2.40; Si -0.80 -0.17 -3.18; Si -1.12 2.83 1.49; O 2.26 2.18 -1.36; Si 3.16 -1.48 -0.02; O -1.77 3.02 0.03; Si -1.39 -2.67 -1.86; O 2.51 1.68 1.86"}, "cell 3": {"from_its_crystal_eV": 6.86, "charge_correction_in_that_eV": 3.61, "film's_bonds_changed": "none", "neighbours_Å": "O 1.85, O 1.89, O 1.90, O 1.92", "guest's_Bader_charge_e": 2.02, "cell's_moment_μB": 0, "lowest_empty_level": {"over_the_film's_valence_edge_eV": 1.66, "share_on_the_guest": 0.35}, "atoms_within_3.6_Å_of_the_guest_xyz": "O -0.53 0.85 1.56; O -0.76 -1.68 -0.44; O -0.21 1.02 -1.59; O 1.90 0.07 0.24; O -2.58 -0.31 0.58; O 1.61 -1.92 -1.33; Si 0.12 -2.26 -1.82; Si -2.25 0.61 1.88; Si 2.72 -1.36 -0.28; Si 2.51 1.71 0.32; Si 0.32 2.68 -1.44; Si -2.49 -1.79 -0.14; O 1.82 2.38 -0.96; Si -0.19 0.33 -3.19; Si 0.51 1.89 2.55; O -0.37 -1.24 -2.96; O -0.54 3.20 -0.19; O 1.79 2.21 1.65; O 0.85 -2.23 2.60"}, "cell 4": {"from_its_crystal_eV": 6.45, "charge_correction_in_that_eV": 3.25, "film's_bonds_changed": {"broken": {"Si–O": 1}, "made": {"Si–O": 1}}, "neighbours_Å": "O 1.75, O 1.89, O 1.94, O 1.95", "guest's_Bader_charge_e": 2.01, "cell's_moment_μB": 0, "lowest_empty_level": {"over_the_film's_valence_edge_eV": 2.01, "share_on_the_guest": 0.4}, "atoms_within_3.6_Å_of_the_guest_xyz": "O 0.88 -0.98 1.15; O -0.35 -1.06 -1.52; O 0.42 1.71 0.82; O -1.62 1.07 -0.21; Si -1.14 2.37 0.78; O 0.62 0.96 -2.66; Si 0.45 -2.51 1.54; Si -0.57 -0.13 -2.94; O -0.63 -2.92 0.40; Si -1.02 -2.64 -1.13; Si 1.84 2.17 1.64; Si -2.77 1.24 -1.48; O -2.01 0.57 -2.73"}}}}, "run_times": ["the guest's starting places, by geometry alone, 4 runs: 11 to 13 s each on 4 vCPUs (AMD EPYC).", "relaxations with a learned potential, and not DFT, 32 runs (109 atoms): 3 to 32 s each on one shared H100.", "relaxations at each charge, in r²SCAN at the searches' cutoff, in our DFT code, 4 runs (109 atoms): 1,173 to 1,758 s each on 8 vCPUs (AMD EPYC).", "single points in r²SCAN, then r²SCAN+rVV10, then PBEsol, with the search for lower states, in our DFT code, 20 runs (108 to 109 atoms): 39 to 210 s each on 8 vCPUs (AMD EPYC).", "single points in HSE06, then DD-PBE0, with the search for lower states, in our DFT code, 20 runs (108 to 109 atoms): 13 to 30 s each on one H200.", "relaxations of the film with the guest taken out, in r²SCAN at the searches' cutoff, in our DFT code, 4 runs (108 atoms): 203 to 599 s each on 4 vCPUs (AMD EPYC, Intel Xeon).", "single points in r²SCAN, with the search for lower states, in our DFT code (108 atoms): 53 s on 8 vCPUs (AMD EPYC).", "relaxations at each charge, in r²SCAN at the searches' cutoff, in our DFT code, 4 runs (109 atoms): 42 to 302 s each on 4 vCPUs (AMD EPYC 9755).", "the free atom in r²SCAN, in our DFT code (1 atoms): 166 s on 8 vCPUs (AMD EPYC).", "the free atom in r²SCAN+rVV10, in our DFT code (1 atoms): 173 s on 8 vCPUs (AMD EPYC).", "the free atom in PBEsol, in our DFT code (1 atoms): 154 s on 8 vCPUs (AMD EPYC).", "the free atom in HSE06, in our DFT code (1 atoms): 164 s on 8 vCPUs (AMD EPYC).", "the free atom in DD-PBE0, in our DFT code (1 atoms): 377 s on 8 vCPUs (AMD EPYC).", "the guest's own crystal, relaxed in r²SCAN, in our DFT code (4 atoms): 36 s on 8 vCPUs (AMD EPYC).", "the guest's own crystal, relaxed in r²SCAN+rVV10, in our DFT code (4 atoms): 31 s on 8 vCPUs (AMD EPYC).", "the guest's own crystal, relaxed in PBEsol, in our DFT code (4 atoms): 22 s on 8 vCPUs (AMD EPYC)."]}